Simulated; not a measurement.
{"formula": "ScCuBeP2", "space_group": "P3m1", "property": "relaxed structure and formation energy", "method": {"name": "r²SCAN", "program": "dft", "known_error": "On compounds other than oxides and halides in our tests, it missed measured formation enthalpies by 0.06 eV per atom and volumes by 1.6% on average. Its competing phases and elements may have used any of our builds. Put on one zero, their energies agreed within 0.13 meV per atom in nine of ten, but about one magnetic run in fifty ended in another state."}, "notes": ["A learned potential took the relaxation's first steps, and DFT finished it. No distortion of lower symmetry was looked for, except any that an order of spins or orbitals brings, so the crystal may be unstable against one.", "The hull is built from a list of measured and predicted phases of these elements, in the same method. Most of those were relaxed by a learned potential and then loosely by DFT, which in a few left the potential's cell as it was.", "In our tests the cohesive energies of 22 transition metals missed by 0.4 eV per atom on average, and a compound carries its elements' errors in proportion.", "A label such as P1 counts that element's sites, in the structure's order.", "Our list of phases has no other structure of this formula, so none was compared."], "caution": "Some of these results are doubtful; see the notes after them.", "structure": {"cell": {"a": 3.739, "c": 6.166}, "sites": [["Sc", "1a", 0, 0, 0], ["Cu", "1b", "1/3", "2/3", 0.3586], ["Be", "1c", "2/3", "1/3", 0.6105], ["P", "1b", "1/3", "2/3", 0.7313], ["P", "1c", "2/3", "1/3", 0.2424]], "relaxed_in": "r²SCAN", "before_relaxation": {"source": "a calculated one from the Open Quantum Materials Database", "space_group": "P3m1", "cell": {"a": 3.746, "c": 6.141}, "sites": [["Sc", "1a", 0, 0, 0], ["Cu", "1b", "1/3", "2/3", 0.3582], ["Be", "1c", "2/3", "1/3", 0.6151], ["P", "1b", "1/3", "2/3", 0.7337], ["P", "1c", "2/3", "1/3", 0.2428]]}}, "values": {"formation_energy_eV_per_atom": -0.848, "energy_above_hull_meV_per_atom": 0, "cohesive_energy_eV_per_atom": 4.55, "band_gap_eV": 0.0, "states_at_fermi_level_per_eV_per_atom": 0.05, "unenhanced_sommerfeld_coefficient_mJ_per_K2_per_mol_of_atoms": 0.12, "density_g_per_cm3": 3.99, "volume_Å3_per_atom": 14.93, "magnetic_order": "none", "dimensions_of_bonding": 3, "is_polar": true, "nearest_neighbours_Å": {"Be–P": 2.27, "Cu–P": 2.27, "Sc–P": 2.63}, "neighbours": {"Sc": "6 P (3 at 2.63 and 3 at 2.72 Å) and 3 Cu at 3.09 Å [ScP₆ octahedron]", "Cu": "4 P (3 at 2.27 and 1 at 2.30 Å), 3 Be at 2.66 Å and 3 Sc at 3.09 Å [CuP₄ tetrahedron]", "Be": "4 P (1 at 2.27 and 3 at 2.28 Å) and 3 Cu at 2.66 Å [BeP₄ tetrahedron]", "P1": "3 Be at 2.28 Å, 1 Cu at 2.30 Å and 3 Sc at 2.72 Å", "P2": "1 Be at 2.27 Å, 3 Cu at 2.27 Å and 3 Sc at 2.63 Å"}, "shortest_distances_of_other_pairs_Å": {"Sc–Be": 3.23, "Sc–Sc": 3.74, "Cu–Cu": 3.74, "Be–Be": 3.74}, "lowest_mixture_of_other_formulas": [{"formula": "ScBe3P3", "space_group": "R-3", "share_of_atoms": 0.467, "formation_energy_eV_per_atom": -0.747, "structure_is_by_analogy": true}, {"formula": "ScCu2P2", "space_group": "P-3m1", "share_of_atoms": 0.333, "formation_energy_eV_per_atom": -0.772, "structure_is_from": "Alexandria"}, {"formula": "ScP", "space_group": "Fm-3m", "share_of_atoms": 0.133, "formation_energy_eV_per_atom": -1.693, "structure_is_from": "the Materials Project"}, {"formula": "Cu", "share_of_atoms": 0.067}], "energy_above_that_mixture_meV_per_atom": -17}, "notes_on_the_results": {"notes": ["The states at the Fermi level are averaged over about 0.1 eV. Its bands overlap so little that this average may be what gives it most of them, so they and the Sommerfeld coefficient are only rough.", "Through its 6 P, Sc shares edges with 6 Sc, 3 Cu and 3 Be, and corners with 6 Cu and 6 Be. Through its 4 P, Cu shares edges with 3 Sc and 3 Be, and corners with 6 Sc and 6 Cu (Cu–P–Cu 111°). Through its 4 P, Be shares edges with 3 Sc and 3 Cu, and corners with 6 Sc and 6 Be (Be–P–Be 110°).", "The formation energy is relative to hcp Sc (ferromagnetic in r²SCAN, unlike the real metal; the moments lower that metal by about 40 meV per Sc atom), fcc Cu, hcp Be and black P (measured enthalpies usually start from red P or else from white P, which lies higher).", "The relaxed crystal is itself among the listed phases, one from our own calculations.", "No lower state came from starting with parallel spins.", "It has no gap, as the valence and conduction bands overlap, by at least 0.16 eV.", "Its bands, in r²SCAN, touch or overlap only slightly, and that functional can close a real gap."]}, "run_times": {"relaxation_and_ground_state": ["The learned potential PET-MAD, first guess at the structure, which DFT may not use (5 atoms): 15 s on 4 vCPUs (AMD EPYC).", "r²SCAN single point, 5 runs (5 atoms): from 9 s (144 k-points, spin-polarised) to 20 s (1,352 k-points) on 4 vCPUs (Intel Xeon), summing to 66 s.", "r²SCAN relaxation (5 atoms, 600 k-points, 5 steps): 23 s on 4 vCPUs (Intel Xeon).", "r²SCAN single point with band energies, 2 runs (5 atoms, 756 k-points): 15 s (bands at 26 k-points) and 28 s (bands at 333 k-points) on 4 vCPUs (Intel Xeon).", "r²SCAN single point with band energies (5 atoms, 756 k-points, bands at 1,189 k-points): 18 s on 16 vCPUs (Intel Xeon).", "Together these used 15 vCPU-minutes."]}}